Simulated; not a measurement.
{"formula": "SnF2", "space_group": "P2_12_12_1", "property": "surface energy and band edges", "of": {"face": "(0 1 1)", "termination": "Sn, with F at 0.33 Å beneath it as cut"}, "method": {"name": "r²SCAN on a slab", "program": "dft"}, "notes": ["The cut breaks 4.0 Sn–F (2.30 Å) bonds per nm², for the two new faces together.", "The slab is bare and stoichiometric. A learned potential (PET-OMat) chose its cut and starting positions, from which r²SCAN relaxed it.", "The values leave out spin–orbit coupling.", "The remaining notes are on the crystal's structure and ground state.", "A real form can lie above another if it is made at high pressure or temperature. DFT can also misrank two forms, as r²SCAN puts rutile above anatase, and hcp Co above bcc.", "The gap of a halide in r²SCAN is typically 25 to 35% too narrow, by our tests."], "caution": "Some of these results are doubtful; see the notes after them.", "structure": {"cell": {"a": 4.943, "b": 5.164, "c": 8.584}, "sites": [["Sn", "4a", 0.2446, -0.0005, 0.3773], ["F", "4a", 0.0437, 0.6252, 0.4698], ["F", "4a", 0.1039, 0.2637, 0.7159]], "relaxed_in": "r²SCAN", "starting_structure": "a calculated one from the Materials Project", "slab": {"atoms": 36, "thickness_A": 13.3, "surface_cell": {"a": 4.94, "b": 10.02, "gamma": 90.0}}}, "values": {"surface_energy_J_per_m2": null, "ionisation_energy_eV": null, "electron_affinity_eV": null}, "ground_state": {"method": "r²SCAN", "program": "dft", "energy_above_hull_meV_per_atom": 8, "magnetic_order": "none"}, "notes_on_the_results": {"notes": ["More than 3.5 Å below the face, neighbouring atoms move 0.7 Å against each other as the slab relaxes, so it may no longer be a piece of this crystal. So its figures are unreliable, and none is given as a value.", "The remaining notes are on the crystal's structure and ground state.", "The crystal lies 8 meV per atom above another structure of this formula, one from our own calculations in space group Pbcn."], "on_the_method": {"known_error": "None applies, since it gives no value."}}, "run_times": {"this_property": ["The learned potential PET-OMat, first guess at the structure, which DFT may not use (12 atoms): 10 s on 4 vCPUs (Intel Xeon).", "The learned potential PET-OMat, screening and relaxations of candidate slabs, 3 runs (at most 128 atoms): from 74 s (1 face) to 5.5 min (13 faces) on 16 vCPUs, summing to 8.1 min.", "r²SCAN relaxation in a fixed cell, 7 runs (cell with vacuum): from 37 s (24 atoms, 16 k-points, 11 steps) to 1.9 min (36 atoms, 8 k-points, 15 steps) on 16 vCPUs (AMD EPYC), summing to 7.4 min.", "r²SCAN single point, 5 runs (cell with vacuum): from 22 s (36 atoms, 20 k-points) to 34 s (60 atoms, 12 k-points) on 16 vCPUs (AMD EPYC), summing to 2.2 min.", "r²SCAN single point, 7 runs: from 12 s (12 atoms, 60 k-points) to 51 s (36 atoms, 6 k-points, cell with vacuum) on 4 vCPUs (AMD EPYC), summing to 3.1 min.", "r²SCAN single point with band energies, 3 runs (cell with vacuum): from 50 s (36 atoms, 20 k-points, bands at 28 k-points) to 73 s (60 atoms, 12 k-points, bands at 18 k-points) on 16 vCPUs (AMD EPYC), summing to 3.0 min.", "r²SCAN single point with band energies, 2 runs (12 atoms, bands at 1 k-point): 8 s (24 k-points) and 9 s (32 k-points) on 4 vCPUs (AMD EPYC).", "HSE06 single point with band energies (12 atoms, 24 k-points, bands at 5 k-points): 23 s on 16 vCPUs (AMD EPYC).", "HSE06 single point, 2 runs (cell with vacuum): 2.2 min (24 atoms, 9 k-points) and 13 min (36 atoms, 6 k-points) on 16 vCPUs (AMD EPYC).", "Together these used 9.8 vCPU-hours.", "These runs were for 4 cuts of its faces together."]}}